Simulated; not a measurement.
{"formula": "Li2CeMgSe4", "space_group": "P2/m", "property": "lattice thermal conductivity", "of": {"temperature_K": 300}, "method": {"name": "the phonons' Boltzmann equation with three-phonon, four-phonon and isotope scattering, and wave-like tunnelling between branches, on forces from r²SCAN", "program": "The DFT code, phono3py 4.13 and FourPhonon 1.3, with our own scripts for the force constants", "known_error": "In our tests near 300 K, some in PBEsol, crystals that were too anharmonic for this method or had imaginary modes came out at 0.3 to 4 times the measured value."}, "notes": ["The crystal is taken as perfectly ordered, and any mixing of its elements on one kind of site, as in a solid solution, would usually lower the conductivity, and greatly if their masses differ widely.", "An element's sites are numbered in the order in which the structure lists them.", "Wavevectors q are in the reciprocal axes of the conventional cell.", "The remaining notes are on the crystal's structure and ground state.", "r²SCAN leaves the 4f electron of trivalent Ce at the Fermi level, which can make an insulator a metal. A partly filled 4f shell has several states in r²SCAN, and a calculation can end in one that is up to 0.1 eV per atom above the lowest."], "caution": "Some of these results are doubtful; see the notes after them.", "structure": {"cell": {"a": 6.824, "b": 4.065, "c": 6.819, "beta": 109.16}, "sites": [["Li", "1a", 0, 0, 0], ["Li", "1f", 0, 0.5, 0.5], ["Ce", "1e", 0.5, 0.5, 0], ["Mg", "1g", 0.5, 0, 0.5], ["Se", "2m", 0.2457, 0, 0.7454], ["Se", "2n", 0.2578, 0.5, 0.2612]], "relaxed_in": "r²SCAN", "starting_structure": "a calculated one from the Alexandria database"}, "values": {"conductivity_W_per_m_K": null}, "ground_state": {"method": "r²SCAN", "program": "dft", "energy_above_hull_meV_per_atom": 37, "magnetic_order": "none"}, "notes_on_the_results": {"notes": ["The conductivity isn't settled, since at 300 K the calculated widths of its phonons are on average 19.7% of their frequencies, counting none as over 100%, and we trust this perturbation theory only up to 8%. Without four-phonon scattering, whose calculated rates are unsure once they are so high, the mean width would be 5.9%. The fitted force constants give no imaginary phonon.", "The solution itself came to 0.87 W/(m K), as a mean over directions. That and the figures below may be far off, and count as no values. In our tests, crystals that were too anharmonic mostly came out at 0.4 to 0.9 times their measured conductivities, but CuI at 4 times. The force constants were fitted to the forces in 178 randomly displaced supercells, with Born charges found by perturbation theory with r²SCAN.", "By direction, the solution came to 0.75 W/(m K) along a, 1.03 along b and 0.89 along c, and its principal values are 0.68, 0.91 and 1.03. The lowest lies 15° from the normal to b and c.", "The heat capacity is 1.77 MJ/(m³ K). In displacements as large as classical thermal motion's, the cubic forces are 21% of the harmonic ones. The strongest bonds set that figure, which says little of a loosely held atom. Over all the modes, most of which carry little heat, the phonons' widths are on average 19.7% of their frequencies, and would be 5.9% without four-phonon scattering. Four-phonon collisions make 19% of the scattering of those that carry the heat.", "Half of the heat is carried by phonons below 43 cm⁻¹, and nine tenths below 103, in a spectrum that reaches 313. Half is carried by free paths of over 8.0 nm, in modes that hold 0.89% of the heat capacity. Half is carried by phonons that are faster than 2.1 km/s, and half by those that live longer than 3.4 ps. These medians follow whichever modes still carry the heat, so more scattering can raise them.", "By frequency, in steps of 20 cm⁻¹ from zero, the shares of the heat are 17, 29, 26, 13, 5, 2, 1, 1, 2 and 1%, with 5% above 200. By branch, counted from the lowest at each wavevector, the first 6 carry 18, 37, 27, 4, 2 and 1%, and the other 18 together 11%.", "These are the 8 modes with the largest shares of the heat on this mesh of 1,377 wavevectors, each with its number of equivalent wavevectors, its frequency, speed and lifetime, and their joint share: branch 2 at q = (1/9, 1/17, 0), ×4, 18 cm⁻¹, 2.3 km/s, 62 ps, 5.3%; branch 1 at q = (1/9, 0, −1/9), ×2, 15 cm⁻¹, 2.2 km/s, 80 ps, 3.8%; branch 3 at q = (0, 0, 1/9), ×2, 24 cm⁻¹, 4.1 km/s, 18 ps, 2.9%; branch 3 at q = (1/9, 0, 0), ×2, 21 cm⁻¹, 3.6 km/s, 18 ps, 2.3%; branch 3 at q = (0, 1/17, 0), ×2, 21 cm⁻¹, 4.3 km/s, 14 ps, 2.1%; branch 2 at q = (0, 1/17, 0), ×2, 11 cm⁻¹, 2.3 km/s, 43 ps, 1.9%; branch 3 at q = (1/9, 1/17, −1/9), ×4, 33 cm⁻¹, 3.9 km/s, 6.5 ps, 1.6%; branch 2 at q = (1/9, 0, 1/9), ×2, 21 cm⁻¹, 2.2 km/s, 43 ps, 1.5%. The modes nearest Γ also stand for the longer waves that the mesh misses, so their shares, and those of the lowest frequencies, depend on the mesh. The four-phonon rates are sampled at random, so the lifetime and share of a mode that is scattered mostly that way can be far off.", "It would be 26% higher without four-phonon scattering, the same with one isotope of each element, and the same by relaxation times. Tunnelling between modes gives 26% of it, or 0.23 W/(m K), which is left out of the shares of the heat above. Our own correction for the longest sound waves, which phono3py's mesh samples poorly, gives 9% of the conductivity. In grains of 100 nm, whose walls scatter every phonon, it is 0.76 W/(m K), or 87% as much. That includes 0.23 W/(m K) of tunnelling, which was calculated again with the walls' scattering added to the modes' widths. Of the heat in those grains, tunnelling aside, half is carried below 48 cm⁻¹ and nine tenths below 134, and the lowest three branches carry 78%. With tunnelling, the conductivity within such a grain is 0.61 W/(m K) along a, 0.92 along b and 0.77 along c. Tunnelling isn't calculated again for the mean values without four-phonon scattering and with one isotope of each element, but is held at 0.23 W/(m K).", "By the fitted force constants, the lowest optical mode at Γ is 73 cm⁻¹, with 64% of its kinetic energy on Se (49% on Se2 and 14% on Se1) and 25% on Ce; and the lowest mode of the waves that double the cell, at q = (1/2, 0, 0), is 35 cm⁻¹, moving the atoms mostly along b, with 61% of its kinetic energy on Se (31% on Se1 and 30% on Se2) and 35% on Ce. Under 40 cm⁻¹ the fit can be off by tens of cm⁻¹, and can hide a weak instability. A mode can be low because its atoms are heavy, so these shares needn't show which atom is held most loosely.", "At 300 K its phonons are strongly damped. Heat then also shifts their frequencies, which is left out, and can change the value by a third or more.", "A separate calculation of its harmonic spectrum, by frozen waves, found no imaginary mode at its own wavevectors.", "The remaining notes are on the crystal's structure and ground state.", "At its size, the gap in r²SCAN is typically 20 to 40% too narrow, by our tests, and can be under half the real one.", "Its Ce comes out tetravalent, with no moment, which is doubtful in a compound without N, O, F or Cl: in our tests Ce was trivalent in all 30 such compounds that had a gap and a measured structure, though most of their formulas ask for that. So the real crystal, if it exists, may have moments on Ce, and then a narrower gap or none, whatever the method's usual error."]}, "run_times": {"this_property": ["Drawing of randomly displaced supercells: 2 s on 4 vCPUs (AMD EPYC).", "r²SCAN single point, 76 runs: from 6 s (40 atoms, 2×2×2 k-mesh) to 43 s (40 atoms, 32 k-points) on 16 vCPUs, summing to 17 min.", "r²SCAN single point, 106 runs: from 7 s (24 atoms, 8 k-points) to 53 s (32 atoms, 12 k-points) on 4 vCPUs, summing to 27 min.", "r²SCAN DFPT permittivity and Born charges with their ground state (8 atoms, 120 k-points, 480-point k-mesh for the field's response in a reduced basis, 800-point k-mesh for the sum of the electric susceptibility): 1.7 min on 16 vCPUs (AMD EPYC).", "phono3py and FourPhonon, phonon Boltzmann transport with three-phonon scattering and randomly sampled four-phonon processes, after a fit of force constants to given forces (8 atoms, 1,377 three-phonon q-points): 7.2 min on 16 vCPUs (AMD EPYC).", "Together these used 8.6 vCPU-hours."]}}